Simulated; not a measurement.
{"formula": "Sr8Fe2Ru2O13", "space_group": "C2/m", "property": "phonon spectrum", "method": {"name": "harmonic phonons by finite displacements in r²SCAN+U", "program": "The DFT code for the forces and phonopy 4.13 for the interpolation, with our own scripts for the force constants and sums", "known_error": "In our tests of r²SCAN on magnetic insulators, mostly with a U, the highest optical frequency at Γ, without any longitudinal shift, was typically 1% from the measured one and at worst 35% (17 crystals), and the entropy, which lacks the spins' part, up to 22% too low (4)."}, "notes": ["The force constants are from frozen waves at 6 distinct wavevectors, on a superlattice that is at least 10 Å across.", "The LO–TO splitting is from Born charges and ε∞ found by perturbation theory with PBEsol+U, on the crystal as relaxed in PBEsol+U, with a U of 3.5 eV on Fe and 3.5 eV on Ru, so the longitudinal modes and the highest frequency are less sure than the rest.", "The optical frequencies at Γ are without the shift of the longitudinal modes.", "The sums over the modes are given whether or not the crystal survives to each temperature, and leave out anharmonicity, thermal expansion and the spins' part.", "An instability between the calculated wavevectors could be missed, as could a weak one to a uniform strain.", "The Debye temperature is that of a Debye spectrum with the same mean frequency, and can lie far from the usual one, which rests on the sound waves.", "The dispersion's lines are in the reciprocal axes of the conventional cell, and run from Γ up to the wave that doubles the primitive cell. A point with * is interpolated, which is least sure for the lowest branches, and can make a real mode imaginary. At ζ = 0 the longitudinal modes have their shift for that direction.", "Wavevectors q are in the reciprocal axes of the conventional cell. After ≡ comes the shortest equivalent one.", "The remaining notes are on the crystal's structure and ground state.", "r²SCAN+U can choose the wrong magnetic order, or give one to a crystal that really has none."], "caution": "The crystal's structure or ground state is in some doubt; see the notes after the results.", "structure": {"cell": {"a": 11.691, "b": 12.908, "c": 5.385, "beta": 114.85}, "sites": [["Sr", "8j", 0.1229, 0.347, 0.8687], ["Sr", "8j", 0.1262, 0.1456, 0.3725], ["Fe", "4i", 0.1243, 0, 0.8734], ["Ru", "4i", 0.3766, 0, 0.6308], ["O", "2a", 0, 0, 0], ["O", "2b", 0, 0.5, 0], ["O", "2c", 0, 0, 0.5], ["O", "4i", 0.2669, 0, 0.2491], ["O", "8j", 0.1235, 0.337, 0.3702], ["O", "8j", 0.1369, 0.1556, 0.8636]], "relaxed_in": "r²SCAN+U (U = 2.5 eV on Fe)", "starting_structure": "a calculated one from the Alexandria database"}, "values": {"has_imaginary_modes": false, "highest_frequency_cm-1": 812, "optical_frequencies_at_gamma_cm-1": [91, 99, 103, 104, 105, 109, 110, 119, 119, 127, 133, 136, 136, 138, 145, 147, 149, 151, 155, 155, 161, 163, 163, 167, 168, 176, 177, 185, 197, 197, 199, 202, 213, 220, 231, 234, 235, 240, 248, 260, 267, 270, 273, 275, 283, 285, 296, 302, 325, 337, 340, 349, 353, 359, 361, 376, 376, 383, 406, 416, 426, 447, 471, 475, 485, 486, 516, 624, 636, 691, 795, 802], "highest_longitudinal_frequency_at_gamma_cm-1": 811, "frequencies_at_zone_boundary_cm-1": {"q = (1/2, 1/2, 0)": [56, 60, 64, 65, 95, 104, 105, 107, 107, 115, 118, 124, 125, 125, 132, 136, 137, 140, 141, 143, 149, 152, 154, 154, 161, 163, 168, 175, 178, 184, 192, 193, 200, 203, 206, 209, 221, 234, 234, 243, 252, 252, 254, 255, 264, 278, 285, 294, 294, 297, 320, 322, 326, 338, 342, 356, 363, 364, 372, 387, 412, 413, 427, 437, 444, 457, 479, 504, 508, 515, 629, 672, 685, 796, 811], "q = (1, 0, 0) ≡ (0, 1, 0)": [70, 73, 75, 80, 87, 94, 95, 101, 107, 115, 116, 125, 128, 128, 131, 136, 139, 140, 143, 144, 145, 148, 152, 154, 159, 161, 168, 171, 180, 181, 189, 189, 197, 207, 211, 214, 216, 236, 241, 241, 248, 259, 269, 271, 273, 274, 276, 278, 285, 293, 296, 328, 329, 334, 354, 355, 361, 364, 384, 390, 408, 414, 420, 431, 437, 455, 470, 494, 534, 566, 625, 635, 691, 796, 803], "q = (0, 0, 1/2)": [77, 90, 93, 93, 97, 99, 105, 108, 109, 112, 115, 116, 119, 124, 127, 128, 131, 141, 146, 149, 151, 157, 160, 161, 164, 175, 177, 182, 193, 193, 196, 200, 201, 207, 226, 234, 237, 246, 251, 256, 259, 268, 273, 277, 277, 279, 288, 295, 297, 303, 312, 316, 332, 347, 357, 367, 373, 373, 379, 389, 405, 406, 427, 445, 446, 455, 470, 477, 496, 504, 636, 654, 706, 793, 799], "q = (1/2, 1/2, 1/2)": [81, 87, 92, 94, 97, 100, 101, 104, 110, 113, 113, 117, 121, 124, 128, 131, 133, 138, 144, 147, 147, 151, 152, 163, 171, 177, 183, 183, 192, 193, 202, 205, 211, 221, 224, 226, 229, 232, 236, 248, 253, 265, 271, 275, 281, 286, 292, 295, 301, 301, 316, 322, 325, 343, 357, 366, 367, 371, 381, 390, 400, 416, 430, 435, 460, 467, 469, 473, 495, 500, 621, 681, 693, 796, 796], "q = (1, 0, 1/2)": [85, 90, 91, 96, 99, 100, 104, 106, 107, 110, 111, 113, 118, 123, 124, 130, 137, 137, 142, 143, 147, 152, 159, 161, 177, 180, 183, 187, 190, 192, 197, 199, 208, 209, 213, 227, 227, 230, 245, 254, 262, 271, 275, 277, 281, 288, 294, 300, 307, 308, 315, 319, 320, 332, 350, 359, 363, 387, 388, 397, 398, 405, 418, 441, 444, 464, 476, 480, 495, 500, 634, 654, 706, 793, 799]}, "dispersion_cm-1": {"(ζ, 0, 0)": {"ζ = 0": [0, 0, 0, 91, 100, 104, 104, 105, 109, 109, 119, 119, 127, 133, 136, 136, 138, 145, 147, 149, 153, 155, 161, 163, 163, 167, 167, 168, 177, 184, 185, 197, 197, 199, 202, 213, 220, 231, 234, 235, 240, 248, 260, 268, 270, 273, 275, 285, 296, 302, 325, 328, 339, 340, 349, 353, 361, 375, 376, 383, 399, 415, 416, 426, 447, 471, 475, 485, 488, 516, 629, 668, 691, 798, 810], "ζ = 1/2*": [47, 59, 77, 79, 86, 90, 93, 107, 108, 119, 123, 125, 126, 129, 135, 135, 136, 140, 145, 149, 150, 152, 158, 159, 162, 162, 166, 171, 177, 181, 182, 189, 202, 206, 207, 217, 220, 229, 232, 245, 250, 251, 257, 259, 268, 271, 284, 291, 297, 299, 320, 330, 331, 335, 345, 356, 365, 366, 378, 390, 408, 411, 425, 427, 439, 451, 467, 501, 516, 519, 629, 671, 687, 796, 812], "ζ = 1": [70, 73, 75, 80, 87, 94, 95, 101, 107, 115, 116, 125, 128, 128, 131, 136, 139, 140, 143, 144, 145, 148, 152, 154, 159, 161, 168, 171, 180, 181, 189, 189, 197, 207, 211, 214, 216, 236, 241, 241, 248, 259, 269, 271, 273, 274, 276, 278, 285, 293, 296, 328, 329, 334, 354, 355, 361, 364, 384, 390, 408, 414, 420, 431, 437, 455, 470, 494, 534, 566, 625, 635, 691, 796, 803]}, "(0, ζ, 0)": {"ζ = 0": [0, 0, 0, 91, 99, 103, 104, 105, 109, 110, 119, 119, 127, 133, 136, 136, 138, 145, 147, 149, 151, 155, 155, 161, 163, 163, 168, 169, 176, 177, 187, 197, 197, 202, 203, 220, 226, 231, 233, 235, 240, 249, 260, 267, 270, 274, 275, 283, 285, 296, 302, 326, 337, 340, 349, 359, 361, 369, 376, 383, 406, 414, 426, 426, 471, 475, 485, 486, 516, 573, 624, 636, 691, 795, 802], "ζ = 1/2*": [39, 43, 74, 84, 92, 95, 99, 103, 105, 110, 116, 119, 128, 131, 133, 136, 137, 140, 143, 145, 147, 150, 150, 156, 162, 169, 171, 178, 180, 187, 187, 191, 194, 201, 207, 216, 220, 233, 238, 238, 244, 247, 263, 269, 270, 277, 279, 283, 290, 292, 297, 325, 332, 338, 350, 356, 358, 369, 374, 382, 414, 415, 422, 433, 461, 461, 473, 493, 523, 572, 625, 635, 691, 795, 803], "ζ = 1": [70, 73, 75, 80, 87, 94, 95, 101, 107, 115, 116, 125, 128, 128, 131, 136, 139, 140, 143, 144, 145, 148, 152, 154, 159, 161, 168, 171, 180, 181, 189, 189, 197, 207, 211, 214, 216, 236, 241, 241, 248, 259, 269, 271, 273, 274, 276, 278, 285, 293, 296, 328, 329, 334, 354, 355, 361, 364, 384, 390, 408, 414, 420, 431, 437, 455, 470, 494, 534, 566, 625, 635, 691, 796, 803]}, "(0, 0, ζ)": {"ζ = 0": [0, 0, 0, 91, 99, 103, 104, 105, 109, 109, 119, 119, 127, 133, 136, 136, 141, 147, 149, 150, 152, 155, 159, 163, 163, 167, 167, 168, 177, 180, 185, 197, 198, 199, 202, 213, 220, 231, 235, 237, 240, 248, 260, 269, 270, 273, 275, 285, 295, 302, 325, 335, 340, 349, 351, 353, 361, 364, 376, 383, 386, 415, 416, 426, 447, 471, 475, 485, 487, 516, 633, 691, 697, 800, 809], "ζ = 1/4*": [46, 57, 89, 91, 93, 99, 105, 109, 109, 110, 114, 125, 126, 127, 130, 133, 135, 141, 143, 149, 149, 158, 160, 164, 167, 170, 176, 179, 182, 185, 190, 194, 202, 214, 214, 223, 225, 233, 239, 247, 251, 256, 259, 263, 271, 280, 287, 291, 294, 307, 322, 333, 338, 346, 353, 356, 365, 370, 374, 395, 400, 408, 415, 435, 452, 458, 467, 489, 496, 507, 637, 660, 706, 798, 805], "ζ = 1/2": [77, 90, 93, 93, 97, 99, 105, 108, 109, 112, 115, 116, 119, 124, 127, 128, 131, 141, 146, 149, 151, 157, 160, 161, 164, 175, 177, 182, 193, 193, 196, 200, 201, 207, 226, 234, 237, 246, 251, 256, 259, 268, 273, 277, 277, 279, 288, 295, 297, 303, 312, 316, 332, 347, 357, 367, 373, 373, 379, 389, 405, 406, 427, 445, 446, 455, 470, 477, 496, 504, 636, 654, 706, 793, 799]}}, "density_of_states": {"bin_width_cm-1": 50, "percent_of_modes": [1, 7, 20, 15, 11, 12, 7, 7, 6, 5, 2, 0, 1, 2, 0, 2, 1]}, "mean_frequency_cm-1": 274, "mean_frequency_by_element_cm-1": {"Sr": 141, "Fe": 268, "Ru": 203, "O": 368}, "debye_temperature_of_the_mean_frequency_K": 525, "widest_gap_cm-1": 86, "branch_groups": [{"branches": 70, "range_cm-1": [0, 573], "kinetic_energy_percent": {"O": 49, "Sr": 34}}, {"branches": 3, "range_cm-1": [621, 707], "kinetic_energy_percent": {"O": 93}}, {"branches": 2, "range_cm-1": [793, 812], "kinetic_energy_percent": {"O": 95}}], "zero_point_energy_meV_per_atom": 50.9, "vibrational_free_energy_meV_per_atom": {"50 K": 51, "100 K": 49, "200 K": 36, "298 K": 15, "600 K": -89, "1000 K": -284}, "vibrational_entropy_J_per_K_mol_atoms": {"50 K": 1.6, "100 K": 6.6, "200 K": 16.7, "298 K": 24.6, "600 K": 40.4, "1000 K": 52.8}, "isochoric_heat_capacity_J_per_K_mol_atoms": {"50 K": 4.0, "100 K": 10.8, "200 K": 18.1, "298 K": 21.1, "600 K": 23.8, "1000 K": 24.5}, "isochoric_specific_heat_at_298_K_J_per_g_K": 0.431, "mean_on_site_force_constant_N_per_m": {"Sr": 117, "Fe": 281, "Ru": 339, "O": 153}, "rms_displacement_along_one_axis_at_298_K_Å": {"Sr": 0.079, "Fe": 0.066, "Ru": 0.065, "O": 0.089}, "rms_displacement_along_one_axis_at_0_K_Å": {"Sr": 0.039, "Fe": 0.038, "Ru": 0.033, "O": 0.06}, "rms_displacement_by_axis_at_298_K_Å": {"Sr": {"a": 0.081, "b": 0.071, "c": 0.084}, "Fe": {"a": 0.069, "b": 0.068, "c": 0.064}, "Ru": {"a": 0.073, "b": 0.062, "c": 0.066}, "O": {"a": 0.099, "b": 0.08, "c": 0.094}}}, "ground_state": {"method": "r²SCAN+U", "program": "dft", "energy_above_hull_meV_per_atom": 73, "magnetic_order": "antiferromagnetic"}, "notes_on_the_results": {"notes": ["The zone's boundary is listed only where a wave doubles the cell. The softest mode there has 60% of its kinetic energy on Sr, 25% on Ru and 14% on O.", "The forces are those of its calculated antiferromagnetic order at 0 K.", "The remaining notes are on the crystal's structure and ground state.", "Against the structure on which the magnetic orders were first compared, the lowest one's relaxation strains the crystal by up to 2.1% and shifts atoms by up to 0.06 Å.", "The crystal has moments on Ru, which has no U, and in our tests on such compounds the gap in r²SCAN+U was typically a third of HSE06's.", "The ground state leaves out spin–orbit coupling, which is strong on Ru, and can change or remove the moments, and with them the order and any gap."]}, "run_times": {"this_property": ["r²SCAN+U single point, 199 runs (spin-polarised): from 72 s (25 atoms, 192 k-points) to 10 min (50 atoms, 96 k-points) on 16 vCPUs, summing to 12 h.", "PBEsol+U single point, 2 runs (25 atoms, 36 k-points, spin-polarised): 35 to 37 s each on 4 vCPUs (AMD EPYC).", "PBEsol+U single point (25 atoms, 105 k-points, spin-polarised): 28 s on 16 vCPUs (AMD EPYC).", "PBEsol+U search for the lowest filling of the orbitals (25 atoms, 12 k-points, spin-polarised, light settings): 93 s on 4 vCPUs (AMD EPYC).", "PBEsol+U relaxation (25 atoms, 36 k-points, spin-polarised, 8 steps): 98 s on 16 vCPUs (Intel Xeon).", "PBEsol+U single point with band energies, 3 runs (25 atoms, 105 k-points, spin-polarised): from 32 s (bands at 25 k-points) to 64 s (bands at 68 k-points) on 16 vCPUs (AMD EPYC), summing to 2.1 min.", "PBEsol+U DFPT permittivity and Born charges with their ground state (25 atoms, 45 k-points, further k-points of its own for the field's response, spin-polarised): 3.5 min on 16 vCPUs (AMD EPYC).", "phonopy, phonon spectrum and thermal properties from given force constants (25 atoms): 7 s on 4 vCPUs (AMD EPYC).", "phonopy, phonon density of states from given force constants (25 atoms): 4 s on 4 vCPUs (AMD EPYC).", "phonopy, phonon dispersion from given force constants (25 atoms): 2 s on 4 vCPUs (AMD EPYC).", "Together these used 188 vCPU-hours."]}}